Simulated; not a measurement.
{"formula": "HgCd5O6", "space_group": "C2/m", "property": "vacancy", "of": {"defect": "O vacancy", "site": ["O", "8j", 0.2459, 0.3292, 0.7474], "charge": 0}, "method": {"name": "r²SCAN supercell, relaxed in a fixed cell", "program": "dft", "known_error": "In 25 pure metals the vacancy's energy was 0.3 eV from the measured one on average and up to 1.1 eV off, and O's in twelve oxides 0.8 eV and up to 1.9; no alloy or metallic compound was checked, and of magnetic compounds only two oxides, whose O vacancies were 0.3 and 0.9 eV too high."}, "notes": ["It is in a supercell of 60 atoms that repeats every 9.5 Å.", "Its cell was run without spin, so no moment was looked for. The defect shifts the Fermi level of so small a cell, so the energy can lie 0.5 eV above a lone defect's.", "In the compound the chemical potential of O is at most its element's, and wherever it is lower, the vacancy costs less by as much.", "An element's sites are numbered in the order in which the structure lists them.", "The values leave out spin–orbit coupling."], "caution": "The crystal's structure or ground state is in some doubt; see the notes after the results.", "structure": {"cell": {"a": 5.806, "b": 10.029, "c": 5.804, "beta": 109.77}, "sites": [["Hg", "2a", 0, 0, 0], ["Cd", "2d", 0, 0.5, 0.5], ["Cd", "4g", 0, 0.3333, 0], ["Cd", "4h", 0, 0.1654, 0.5], ["O", "4i", 0.2579, 0, 0.7418], ["O", "8j", 0.2459, 0.3292, 0.7474]], "relaxed_in": "r²SCAN", "starting_structure": "a calculated one from the Alexandria database"}, "values": {"formation_energy_with_its_atom_put_in_its_element_eV": 2.06, "the_same_with_no_atom_moved_eV": 2.49, "element_as": "O₂ molecules", "change_of_net_moment_muB": null}, "ground_state": {"method": "r²SCAN", "program": "dft", "energy_above_hull_meV_per_atom": 39, "magnetic_order": "none"}, "notes_on_the_results": {"notes": ["Of the sites that DFT relaxed, the cheapest is O2.", "Relaxing moves the nearest atoms: 5 Cd by 0.09 Å outwards on average; 1 Hg by 0.77 Å inwards. The distances that shorten by 0.4 Å or more, to under 3.6 Å, are 3 Cd–Hg from 3.34 to 2.93 Å.", "A learned potential (PET-OMat) gave DFT its first guesses, and found no other low minimum by pushing the atoms around this vacancy. From the undistorted crystal, DFT reached the same energy. Also relaxed: O1, 0.11 eV higher (its largest move is Hg's 0.79 Å and its shortest new contact is Cd–Hg at 2.92 Å).", "The remaining notes are on the crystal's structure and ground state.", "The ground state's bands, in r²SCAN, touch or overlap only slightly, and that functional can close a real gap."]}, "run_times": {"this_property": ["The learned potential PET-OMat, relaxations of a supercell with a vacancy (59 atoms, 2 defect positions): 48 s on 16 vCPUs (AMD EPYC).", "r²SCAN relaxation in a fixed cell, 5 runs (24 k-points): from 46 s (59 atoms, 5 steps) to 1.9 min (59 atoms, 7 steps) on 16 vCPUs (AMD EPYC), summing to 6.5 min.", "r²SCAN single point, 5 runs: from 38 s (59 atoms, 24 k-points) to 4.0 min (59 atoms, 180 k-points) on 16 vCPUs, summing to 8.8 min.", "r²SCAN single point (12 atoms, 120 k-points): 24 s on 4 vCPUs (AMD EPYC).", "Together these used 4.3 vCPU-hours.", "Its runs, timed or not, include those on the perfect crystal, but not any shared ones behind its element's energy."]}}